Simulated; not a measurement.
{"formula": "LaCuPBr", "space_group": "R-3m", "property": "band gap", "method": {"name": "HSE06, without phonons or spin–orbit coupling, but for the values that name the coupling", "program": "dft", "known_error": "In our tests on 80 compounds of Cu or Ag, HSE06 missed the measured gap by 0.35 eV on average, and was usually too narrow."}, "notes": ["Coordinates of k are in the reciprocal axes of the conventional cell."], "values": {"band_gap_eV": 1.43, "gap_type": "indirect", "valence_top_at": "Γ", "conduction_bottom_at": "zone-boundary point k = (0.5, 0, 0.5)", "least_direct_gap_eV": 1.79, "least_direct_gap_at": "zone-boundary point k = (0.5, 0, 0.5)", "band_gap_with_spin_orbit_eV": 1.42}, "structure": {"cell": {"a": 4.107, "c": 39.727}, "sites": [["La", "6c", 0, 0, 0.0784], ["Cu", "6c", 0, 0, 0.3113], ["P", "6c", 0, 0, 0.3708], ["Br", "6c", 0, 0, 0.2057]], "relaxed_in": "r²SCAN+rVV10", "starting_structure": "a calculated one from the Alexandria database"}, "ground_state": {"method": "r²SCAN+rVV10", "program": "dft", "energy_above_hull_meV_per_atom": 38, "band_gap_eV": 0.97, "magnetic_order": "none"}, "notes_on_the_results": {"notes": ["The gap with spin–orbit coupling is HSE06's, less the 0.01 eV that the coupling takes from the gap in r²SCAN on this structure."]}, "run_times": {"this_property": ["HSE06 single point with band energies (8 atoms, 100 k-points, bands at 2 k-points): 31 s on 16 vCPUs (Intel Xeon).", "r²SCAN single point, 2 runs (8 atoms): 7 s (64 k-points) and 11 s (256 k-points) on 4 vCPUs (Intel Xeon).", "r²SCAN single point with band energies, 2 runs (8 atoms, 64 k-points): 8 s (bands at 20 k-points) and 15 s (bands at 49 k-points) on 4 vCPUs (Intel Xeon).", "r²SCAN+SOC single point with band energies (8 atoms, 64 k-points, with a search for the band edges over many further k-points): 14 s on 16 vCPUs (Intel Xeon).", "Together these used 15 vCPU-minutes.", "Of these, the runs added for a study of the band edges with spin–orbit coupling (methods run: r²SCAN, r²SCAN+SOC) used 6.5 vCPU-minutes.", "A calculation may also rest on runs that weren't added for it."]}}